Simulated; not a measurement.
{"formula": "LaYS3", "space_group": "P2_1/m", "property": "band gap", "method": {"name": "HSE06, without phonons or spin–orbit coupling, but for the values that name the coupling", "program": "dft", "known_error": "In our tests on 150 semiconductors to which it gave 1 to 4 eV, HSE06 missed the measured gap by 0.3 eV on average, and was up to about 1 eV too narrow in ionic ones."}, "notes": ["The remaining notes are on the crystal's structure and ground state.", "A crystal with this formula and space group has been made, but this one began from another, predicted structure, and needn't have the same arrangement of atoms."], "values": {"band_gap_eV": 1.7, "gap_type": "direct", "valence_top_at": "Γ", "conduction_bottom_at": "Γ", "least_direct_gap_eV": 1.7, "band_gap_with_spin_orbit_eV": 1.69}, "structure": {"cell": {"a": 7.911, "b": 4.001, "c": 7.915, "beta": 94.98}, "sites": [["La", "2e", 0.2287, 0.25, 0.3745], ["Y", "2e", 0.3264, 0.25, 0.852], ["S", "2e", 0.0262, 0.25, 0.6842], ["S", "2e", 0.613, 0.25, 0.3726], ["S", "2e", 0.679, 0.25, 0.9078]], "relaxed_in": "r²SCAN+rVV10", "starting_structure": "a calculated one from the Alexandria database"}, "ground_state": {"method": "r²SCAN+rVV10", "program": "dft", "energy_above_hull_meV_per_atom": 38, "band_gap_eV": 1.2, "magnetic_order": "none"}, "notes_on_the_results": {"notes": ["The gap with spin–orbit coupling is HSE06's, less the 0.01 eV that the coupling takes from the gap in r²SCAN on this structure.", "The remaining notes are on the crystal's structure and ground state.", "The crystal lies 38 meV per atom above another structure of this formula, one from the Materials Project in space group P2_1/m too but with its atoms arranged differently."]}, "run_times": {"this_property": ["HSE06 single point with band energies (10 atoms, 72 k-points, bands at 2 k-points): 22 s on 16 vCPUs (AMD EPYC).", "r²SCAN single point, 2 runs (10 atoms): 7 s (40 k-points) and 13 s (168 k-points) on 4 vCPUs.", "r²SCAN single point with band energies (10 atoms, 40 k-points, bands at 102 k-points): 9 s on 16 vCPUs (AMD EPYC).", "r²SCAN single point with band energies (10 atoms, 40 k-points, bands at 5 k-points): 7 s on 4 vCPUs (AMD EPYC).", "r²SCAN+SOC single point with band energies (10 atoms, 40 k-points, with a search for the band edges over many further k-points): 13 s on 16 vCPUs (AMD EPYC).", "Together these used 14 vCPU-minutes.", "Of these, the runs added for a study of the band edges with spin–orbit coupling (methods run: r²SCAN, r²SCAN+SOC) used 7.7 vCPU-minutes.", "A calculation may also rest on runs that weren't added for it."]}}